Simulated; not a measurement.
{"material": "amorphous Si₁O₀.₄₄N₁.₀₄ on InAlAs₂", "family": "amorphous insulators on silicon, germanium and other cubic channels", "design": {"channel": "InAlAs2", "host": "Si", "guest": null, "share": 0.2, "nitrogen": 0.7}, "what": "one periodic stack of amorphous Si₁O₀.₄₄N₁.₀₄ and InAlAs₂(001), with two interfaces", "formula": "Al24In24As40N82O35Si73", "method": "A stack is periodic, with two abrupt interfaces on InAlAs₂(001), and has no native oxide, interlayer, hydrogen or fixed charge. Both of the channel's faces end in Al and In. The insulator has just enough extra anions to take the electrons of the faces' cut bonds. The channel is an unstrained, ordered cell of eight atoms, and not a random alloy. The insulator was melted and quenched between the faces by the learned potential PET-MAD, with every mass set to 25 u, under restraints that keep the channel whole, its back bonds free of anions, the anions apart and the film unpolarised. Then r²SCAN relaxed it for up to about eight steps at one k-point, with the channel's inner planes held, and lined up the two sides by the potentials at their atoms. The insulator's edges are medians over 5 cells of the glass alone, which PET-MAD quenched and r²SCAN relaxed. They are from PBE0 with 1/ε∞ of exact exchange, in one snapshot of PET-MAD's zero-point and 300 K vibrations. The channel's edges are HSE06's at r²SCAN's lattice, with the valence edge raised as spin–orbit coupling raises r²SCAN's. The code is our DFT code, but for the channel's lattice and spin–orbit shift and the glass's ε∞, which are VASP's.", "check_against_measurements": {"summary": "This method failed its check, against internal photoemission from one group on 12 channels and photoemission from seven groups on silicon. Between channels, a change in the insulator's conduction edge over the channel's valence edge was 0.68 eV off (root mean square), where 0.5 was allowed and predicting no change gives 0.70. A change of insulator was 0.69 eV off for electrons, against 0.64, and 0.87 for holes, against 0.92. Without silica, both were about twice as far off as predicting no change. Against internal photoemission, the conduction edges of insulators other than silica lay 0.5 eV too low on silicon, on average, and 0.5 eV too high on germanium. Barriers for holes were 0.7 eV too high on average, and Al₂O₃'s and HfO₂'s on silicon 0.9 to 2.3 eV too high. Nine of the alloy channels weren't compared, SiGe among them. The channel's gap, which the barrier for electrons subtracts, is unchecked, as are the density, the permittivity and the bonds.", "properties": {}}, "caveats": ["The potential feels no long-range field, and it sets where the ions near the interface end up, and so the interface's dipole. Melting eight pairs again in r²SCAN moved their mean barriers by up to 0.7 eV, and the standard errors leave that out.", "A stack has a gap if r²SCAN gives it over 0.3 eV at its one k-point. The others are averaged in, and the mean is unsound if they are the majority.", "By our own rule, a cell is partly crystallised if its cations' strongest Bragg peak is over half a perfect crystal's. Glassy ones have 0.15 to 0.4 of it, and some lie between.", "The hybrid's gaps of these glasses can miss those of real films by about 2 eV either way. Silica's is 9.9 eV against a measured 8.9 (Afanas'ev and Stesmans, 2000)."], "this_stack": {"electron_barrier_ev": 2.84, "hole_barrier_ev": 1.588, "r2scan_gap_at_one_k_point_ev": 1.445}, "mean_of_all_stacks": {"electron_barrier_ev": 2.588, "hole_barrier_ev": 1.84, "percent_with_a_gap": 50.0}, "partly_crystallised": false, "strongest_bragg_peak_of_the_cations": 0.137, "mean_atom_of_the_channel_faces": {"bonds_to_insulator_anions": 1.812, "bonds_to_insulator_cations": 0.312, "bonds_along_the_face": 0.0, "share_with_under_four_bonds": 0.188}, "largest_force_left_ev_angstrom": 0.105, "quench_ps": 13.8, "structure_from_learned_potential": {"lattice_angstrom": [[11.771, 0.0, 0.0], [0.0, 11.771, 0.0], [0.0, 0.0, 33.2]], "sites_fractional": [["Al", 0.9928, 0.9951, 0.4448], ["In", 0.2663, 0.289, 0.4396], ["Al", 0.0116, 0.4991, 0.4339], ["In", 0.2436, 0.7144, 0.4518], ["Al", 0.5097, 0.9923, 0.4323], ["In", 0.8065, 0.2973, 0.4304], ["Al", 0.5325, 0.5043, 0.4449], ["In", 0.7658, 0.6773, 0.4677], ["As", 0.1211, 0.3728, 0.3904], ["As", 0.3919, 0.1374, 0.3997], ["As", 0.1297, 0.8754, 0.4069], ["As", 0.3958, 0.6227, 0.402], ["As", 0.6314, 0.3817, 0.3953], ["As", 0.8924, 0.1203, 0.3968], ["As", 0.6302, 0.8534, 0.4025], ["As", 0.8853, 0.6356, 0.4008], ["Al", 0.0019, 0.2458, 0.3516], ["In", 0.2525, 0.003, 0.3566], ["Al", 0.0059, 0.7612, 0.3576], ["In", 0.2618, 0.511, 0.3536], ["Al", 0.5074, 0.2553, 0.3535], ["In", 0.7432, 0.9917, 0.3553], ["Al", 0.5028, 0.7517, 0.3562], ["In", 0.7596, 0.5136, 0.3526], ["As", 0.1142, 0.125, 0.3102], ["As", 0.3858, 0.375, 0.3102], ["As", 0.1142, 0.625, 0.3102], ["As", 0.3858, 0.875, 0.3102], ["As", 0.6142, 0.125, 0.3102], ["As", 0.8858, 0.375, 0.3102], ["As", 0.6142, 0.625, 0.3102], ["As", 0.8858, 0.875, 0.3102], ["Al", 0.0, 0.0, 0.2659], ["In", 0.25, 0.25, 0.2659], ["Al", 0.0, 0.5, 0.2659], ["In", 0.25, 0.75, 0.2659], ["Al", 0.5, 0.0, 0.2659], ["In", 0.75, 0.25, 0.2659], ["Al", 0.5, 0.5, 0.2659], ["In", 0.75, 0.75, 0.2659], ["As", 0.1142, 0.375, 0.2216], ["As", 0.3858, 0.125, 0.2216], ["As", 0.1142, 0.875, 0.2216], ["As", 0.3858, 0.625, 0.2216], ["As", 0.6142, 0.375, 0.2216], ["As", 0.8858, 0.125, 0.2216], ["As", 0.6142, 0.875, 0.2216], ["As", 0.8858, 0.625, 0.2216], ["Al", 0.0, 0.25, 0.1773], ["In", 0.25, 0.0, 0.1773], ["Al", 0.0, 0.75, 0.1773], ["In", 0.25, 0.5, 0.1773], ["Al", 0.5, 0.25, 0.1773], ["In", 0.75, 0.0, 0.1773], ["Al", 0.5, 0.75, 0.1773], ["In", 0.75, 0.5, 0.1773], ["As", 0.1142, 0.125, 0.133], ["As", 0.3858, 0.375, 0.133], ["As", 0.1142, 0.625, 0.133], ["As", 0.3858, 0.875, 0.133], ["As", 0.6142, 0.125, 0.133], ["As", 0.8858, 0.375, 0.133], ["As", 0.6142, 0.625, 0.133], ["As", 0.8858, 0.875, 0.133], ["Al", 0.9933, 0.0104, 0.0908], ["In", 0.242, 0.2647, 0.0881], ["Al", 0.9878, 0.5051, 0.088], ["In", 0.2506, 0.7516, 0.0885], ["Al", 0.4991, 0.0033, 0.0888], ["In", 0.7492, 0.2548, 0.0849], ["Al", 0.5006, 0.4951, 0.087], ["In", 0.7415, 0.7531, 0.088], ["As", 0.0983, 0.3838, 0.0422], ["As", 0.3996, 0.1481, 0.0487], ["As", 0.1059, 0.8839, 0.0505], ["As", 0.3798, 0.6151, 0.0442], ["As", 0.6135, 0.38, 0.0365], ["As", 0.8984, 0.1372, 0.0411], ["As", 0.5991, 0.8737, 0.0407], ["As", 0.8722, 0.6295, 0.0415], ["Al", 0.0372, 0.2456, 0.9887], ["In", 0.2338, 0.0362, 0.0199], ["Al", 0.9888, 0.7686, 0.0022], ["In", 0.1935, 0.55, 0.0037], ["Al", 0.4916, 0.2559, 0.9909], ["In", 0.7824, 0.9699, 0.0126], ["Al", 0.4832, 0.7345, 0.9966], ["In", 0.7257, 0.5306, 0.9902], ["N", 0.1476, 0.5751, 0.6937], ["Si", 0.3244, 0.8722, 0.9353], ["O", 0.2573, 0.0863, 0.7003], ["O", 0.325, 0.7687, 0.5849], ["N", 0.9748, 0.8135, 0.7825], ["N", 0.9144, 0.2809, 0.5407], ["Si", 0.1948, 0.3249, 0.5375], ["Si", 0.6783, 0.1316, 0.9334], ["N", 0.9019, 0.8936, 0.6194], ["N", 0.8587, 0.3131, 0.6243], ["Si", 0.004, 0.1575, 0.5412], ["N", 0.4806, 0.3607, 0.5518], ["N", 0.7331, 0.9624, 0.5237], ["Si", 0.597, 0.7751, 0.7947], ["N", 0.3113, 0.3883, 0.6561], ["N", 0.1101, 0.6944, 0.9823], ["N", 0.8679, 0.0989, 0.6615], ["O", 0.7576, 0.8274, 0.9071], ["Si", 0.2551, 0.0237, 0.7437], ["Si", 0.8488, 0.9026, 0.932], ["N", 0.9388, 0.1784, 0.7599], ["Si", 0.1274, 0.1076, 0.8518], ["O", 0.4327, 0.1856, 0.5044], ["Si", 0.5336, 0.3831, 0.8234], ["N", 0.4352, 0.2709, 0.8372], ["N", 0.4425, 0.9289, 0.9061], ["N", 0.4501, 0.7463, 0.7852], ["N", 0.1031, 0.9618, 0.8415], ["N", 0.9691, 0.2946, 0.9425], ["Si", 0.9903, 0.5591, 0.874], ["N", 0.4582, 0.516, 0.907], ["N", 0.6193, 0.5655, 0.565], ["N", 0.7559, 0.6887, 0.7088], ["Si", 0.9202, 0.3193, 0.7369], ["Si", 0.7912, 0.6118, 0.667], ["Si", 0.2144, 0.4375, 0.6234], ["N", 0.6512, 0.3872, 0.857], ["Si", 0.493, 0.6627, 0.7453], ["N", 0.6985, 0.5014, 0.6556], ["N", 0.5747, 0.3477, 0.7779], ["Si", 0.4474, 0.4046, 0.6502], ["Si", 0.4459, 0.8682, 0.5144], ["N", 0.1763, 0.639, 0.5404], ["Si", 0.7323, 0.4947, 0.8826], ["N", 0.8824, 0.8575, 0.9781], ["Si", 0.7521, 0.8418, 0.6301], ["Si", 0.8301, 0.8703, 0.7913], ["N", 0.1659, 0.1678, 0.98], ["Si", 0.3061, 0.6899, 0.5426], ["N", 0.1181, 0.9937, 0.7624], ["N", 0.1357, 0.7856, 0.6338], ["Si", 0.3591, 0.4463, 0.934], ["Si", 0.9276, 0.4468, 0.6242], ["N", 0.2512, 0.569, 0.8525], ["O", 0.3479, 0.161, 0.912], ["N", 0.1505, 0.1855, 0.5448], ["N", 0.9472, 0.5519, 0.5194], ["Si", 0.3784, 0.8309, 0.6964], ["N", 0.7777, 0.1988, 0.8148], ["Si", 0.3983, 0.5778, 0.8621], ["Si", 0.9791, 0.0337, 0.7546], ["N", 0.5213, 0.7724, 0.7075], ["N", 0.3155, 0.0061, 0.9585], ["O", 0.6689, 0.19, 0.6554], ["Si", 0.5401, 0.2032, 0.6733], ["Si", 0.4842, 0.4995, 0.5705], ["N", 0.6093, 0.5959, 0.479], ["N", 0.2046, 0.7786, 0.8019], ["N", 0.7266, 0.8997, 0.677], ["N", 0.9655, 0.0649, 0.502], ["Si", 0.1932, 0.4767, 0.8897], ["Si", 0.0953, 0.5707, 0.5102], ["N", 0.0594, 0.4287, 0.8798], ["N", 0.0322, 0.5991, 0.8221], ["N", 0.5379, 0.3607, 0.6919], ["Si", 0.8048, 0.0121, 0.6979], ["N", 0.8422, 0.3027, 0.8837], ["N", 0.3361, 0.7827, 0.5027], ["N", 0.3343, 0.9141, 0.653], ["O", 0.238, 0.3834, 0.5782], ["Si", 0.8265, 0.3282, 0.9345], ["O", 0.7133, 0.4795, 0.7351], ["N", 0.821, 0.771, 0.8315], ["N", 0.7917, 0.7241, 0.5341], ["N", 0.5746, 0.1228, 0.5602], ["O", 0.8599, 0.5124, 0.5868], ["Si", 0.1803, 0.6326, 0.8117], ["Si", 0.3253, 0.0623, 0.6581], ["N", 0.1174, 0.5831, 0.4605], ["N", 0.6165, 0.6405, 0.7733], ["N", 0.3302, 0.8989, 0.7414], ["Si", 0.0447, 0.4768, 0.6839], ["O", 0.5099, 0.2861, 0.6233], ["O", 0.1926, 0.9541, 0.5839], ["N", 0.9195, 0.5446, 0.6647], ["N", 0.2971, 0.7122, 0.6907], ["Si", 0.4236, 0.3249, 0.5065], ["N", 0.0703, 0.4252, 0.6335], ["O", 0.9641, 0.9195, 0.9055], ["Si", 0.69, 0.0352, 0.5683], ["Si", 0.6695, 0.8089, 0.7131], ["O", 0.9694, 0.697, 0.5858], ["N", 0.2399, 0.1932, 0.8381], ["N", 0.7347, 0.696, 0.6276], ["O", 0.5712, 0.6628, 0.9607], ["O", 0.4051, 0.5629, 0.7315], ["Si", 0.1988, 0.6628, 0.6561], ["O", 0.2341, 0.5786, 0.6198], ["Si", 0.6938, 0.8278, 0.5449], ["N", 0.4938, 0.5175, 0.622], ["O", 0.3719, 0.784, 0.9676], ["O", 0.4069, 0.3647, 0.9692], ["N", 0.1937, 0.8287, 0.9159], ["Si", 0.9271, 0.6977, 0.8062], ["N", 0.5432, 0.1287, 0.9543], ["Si", 0.8797, 0.6248, 0.5569], ["Si", 0.7858, 0.1118, 0.7739], ["N", 0.5633, 0.7858, 0.5288], ["N", 0.8023, 0.1115, 0.5842], ["N", 0.234, 0.545, 0.9357], ["N", 0.7674, 0.4612, 0.9334], ["N", 0.284, 0.3433, 0.4989], ["Si", 0.2671, 0.5974, 0.7234], ["N", 0.7265, 0.082, 0.7312], ["Si", 0.9041, 0.0458, 0.6157], ["N", 0.7972, 0.3116, 0.7044], ["O", 0.7397, 0.2381, 0.9565], ["N", 0.8605, 0.5988, 0.7766], ["Si", 0.4772, 0.0705, 0.5248], ["Si", 0.4366, 0.0554, 0.9319], ["N", 0.035, 0.6604, 0.9025], ["N", 0.9217, 0.392, 0.4624], ["Si", 0.9225, 0.2342, 0.81], ["Si", 0.4693, 0.8465, 0.8637], ["Si", 0.6849, 0.4085, 0.6957], ["Si", 0.0072, 0.798, 0.6132], ["Si", 0.0984, 0.9273, 0.8929], ["O", 0.2205, 0.5787, 0.7692], ["O", 0.7637, 0.0209, 0.9414], ["N", 0.0134, 0.2022, 0.8494], ["N", 0.6794, 0.9015, 0.5911], ["Si", 0.9073, 0.4957, 0.8074], ["N", 0.442, 0.7103, 0.8813], ["O", 0.4782, 0.3811, 0.4669], ["Si", 0.2568, 0.8588, 0.6122], ["Si", 0.4908, 0.3029, 0.7426], ["O", 0.4644, 0.5068, 0.8276], ["Si", 0.8166, 0.2599, 0.5791], ["O", 0.3272, 0.0925, 0.7774], ["O", 0.3827, 0.9029, 0.8301], ["Si", 0.5404, 0.6352, 0.9128], ["N", 0.0309, 0.3767, 0.7171], ["O", 0.2489, 0.1265, 0.623], ["N", 0.2844, 0.3663, 0.8988], ["Si", 0.987, 0.3002, 0.8893], ["Si", 0.1413, 0.6884, 0.9332], ["N", 0.1417, 0.0675, 0.902], ["O", 0.4538, 0.1063, 0.655], ["Si", 0.3315, 0.2544, 0.8721], ["N", 0.5003, 0.9789, 0.4851], ["Si", 0.5579, 0.6393, 0.5246], ["Si", 0.803, 0.229, 0.6625], ["Si", 0.163, 0.0913, 0.5872], ["O", 0.6656, 0.1587, 0.8855], ["Si", 0.5634, 0.2641, 0.5774], ["Si", 0.2229, 0.1106, 0.9398], ["O", 0.4105, 0.9686, 0.5493], ["Si", 0.3408, 0.2152, 0.7992], ["N", 0.4193, 0.5926, 0.5383], ["N", 0.9155, 0.3671, 0.7893], ["O", 0.9293, 0.9656, 0.7159], ["O", 0.6918, 0.311, 0.5704], ["Si", 0.6339, 0.5749, 0.6165], ["Si", 0.855, 0.9764, 0.5008], ["Si", 0.3399, 0.835, 0.7891], ["N", 0.605, 0.8286, 0.8433], ["N", 0.8748, 0.0051, 0.7924], ["N", 0.8577, 0.525, 0.8558], ["N", 0.6993, 0.8483, 0.7646], ["N", 0.6658, 0.6274, 0.885], ["Si", 0.7174, 0.7586, 0.8675], ["O", 0.8804, 0.9007, 0.462], ["O", 0.51, 0.1777, 0.7211], ["Si", 0.9472, 0.4022, 0.5119], ["N", 0.0172, 0.0928, 0.5893], ["Si", 0.0986, 0.8821, 0.7979], ["Si", 0.739, 0.6044, 0.7502], ["O", 0.3563, 0.2994, 0.7603], ["O", 0.0886, 0.4068, 0.5206], ["Si", 0.7254, 0.2592, 0.8575]]}, "structure_after_r2scan": {"lattice_angstrom": [[11.771, 0.0, 0.0], [0.0, 11.771, 0.0], [0.0, 0.0, 33.2]], "sites_fractional": [["Al", 0.9923, 0.9906, 0.4459], ["In", 0.2677, 0.2845, 0.4401], ["Al", 0.0122, 0.4922, 0.4339], ["In", 0.2405, 0.7081, 0.4532], ["Al", 0.509, 0.9868, 0.4313], ["In", 0.8042, 0.2901, 0.4317], ["Al", 0.5312, 0.5009, 0.4453], ["In", 0.7787, 0.6523, 0.4727], ["As", 0.1227, 0.3679, 0.3908], ["As", 0.3912, 0.1348, 0.3994], ["As", 0.1284, 0.8706, 0.4075], ["As", 0.3957, 0.6225, 0.4028], ["As", 0.63, 0.3761, 0.3962], ["As", 0.8931, 0.1163, 0.3972], ["As", 0.6316, 0.8487, 0.4024], ["As", 0.8853, 0.6307, 0.402], ["Al", 0.0008, 0.2447, 0.3518], ["In", 0.2503, 0.0, 0.3569], ["Al", 0.0038, 0.759, 0.3581], ["In", 0.2614, 0.51, 0.3544], ["Al", 0.5062, 0.2537, 0.3533], ["In", 0.7413, 0.9898, 0.3557], ["Al", 0.5023, 0.7514, 0.3562], ["In", 0.7573, 0.5106, 0.3536], ["As", 0.1142, 0.125, 0.3102], ["As", 0.3858, 0.375, 0.3102], ["As", 0.1142, 0.625, 0.3102], ["As", 0.3858, 0.875, 0.3102], ["As", 0.6142, 0.125, 0.3102], ["As", 0.8858, 0.375, 0.3102], ["As", 0.6142, 0.625, 0.3102], ["As", 0.8858, 0.875, 0.3102], ["Al", 0.0, 0.0, 0.2659], ["In", 0.25, 0.25, 0.2659], ["Al", 0.0, 0.5, 0.2659], ["In", 0.25, 0.75, 0.2659], ["Al", 0.5, 0.0, 0.2659], ["In", 0.75, 0.25, 0.2659], ["Al", 0.5, 0.5, 0.2659], ["In", 0.75, 0.75, 0.2659], ["As", 0.1142, 0.375, 0.2216], ["As", 0.3858, 0.125, 0.2216], ["As", 0.1142, 0.875, 0.2216], ["As", 0.3858, 0.625, 0.2216], ["As", 0.6142, 0.375, 0.2216], ["As", 0.8858, 0.125, 0.2216], ["As", 0.6142, 0.875, 0.2216], ["As", 0.8858, 0.625, 0.2216], ["Al", 0.0, 0.25, 0.1773], ["In", 0.25, 0.0, 0.1773], ["Al", 0.0, 0.75, 0.1773], ["In", 0.25, 0.5, 0.1773], ["Al", 0.5, 0.25, 0.1773], ["In", 0.75, 0.0, 0.1773], ["Al", 0.5, 0.75, 0.1773], ["In", 0.75, 0.5, 0.1773], ["As", 0.1142, 0.125, 0.133], ["As", 0.3858, 0.375, 0.133], ["As", 0.1142, 0.625, 0.133], ["As", 0.3858, 0.875, 0.133], ["As", 0.6142, 0.125, 0.133], ["As", 0.8858, 0.375, 0.133], ["As", 0.6142, 0.625, 0.133], ["As", 0.8858, 0.875, 0.133], ["Al", 0.9947, 0.0086, 0.0905], ["In", 0.2425, 0.2637, 0.0881], ["Al", 0.9882, 0.5038, 0.0877], ["In", 0.251, 0.7506, 0.0888], ["Al", 0.4998, 0.0013, 0.0886], ["In", 0.7489, 0.2549, 0.0852], ["Al", 0.4999, 0.4945, 0.0869], ["In", 0.7412, 0.7529, 0.0877], ["As", 0.0975, 0.3797, 0.0422], ["As", 0.3998, 0.1462, 0.0489], ["As", 0.1055, 0.8801, 0.0501], ["As", 0.3773, 0.6128, 0.0443], ["As", 0.6107, 0.3761, 0.0368], ["As", 0.8969, 0.1359, 0.0414], ["As", 0.5968, 0.8709, 0.0401], ["As", 0.8706, 0.6265, 0.0416], ["Al", 0.0338, 0.2405, 0.9889], ["In", 0.2348, 0.0321, 0.0206], ["Al", 0.9862, 0.7656, 0.002], ["In", 0.1932, 0.5458, 0.0038], ["Al", 0.4886, 0.2503, 0.9906], ["In", 0.779, 0.9695, 0.0125], ["Al", 0.4802, 0.7305, 0.9964], ["In", 0.7225, 0.5268, 0.9904], ["N", 0.1446, 0.5684, 0.6947], ["Si", 0.3201, 0.866, 0.9356], ["O", 0.2543, 0.0794, 0.7011], ["O", 0.3242, 0.7635, 0.5854], ["N", 0.9708, 0.8064, 0.7835], ["N", 0.9116, 0.2748, 0.5416], ["Si", 0.1917, 0.319, 0.5388], ["Si", 0.6726, 0.1252, 0.9337], ["N", 0.8977, 0.8864, 0.6207], ["N", 0.8566, 0.3056, 0.6253], ["Si", 0.0005, 0.1507, 0.5423], ["N", 0.479, 0.356, 0.5516], ["N", 0.7307, 0.9571, 0.5238], ["Si", 0.5928, 0.7686, 0.7955], ["N", 0.3086, 0.3789, 0.6567], ["N", 0.1068, 0.6888, 0.9829], ["N", 0.8639, 0.0916, 0.6624], ["O", 0.7536, 0.8196, 0.9079], ["Si", 0.2513, 0.0164, 0.7444], ["Si", 0.844, 0.8963, 0.9325], ["N", 0.9341, 0.1714, 0.7606], ["Si", 0.1217, 0.1012, 0.8524], ["O", 0.4362, 0.1823, 0.503], ["Si", 0.5281, 0.3766, 0.8237], ["N", 0.4296, 0.2644, 0.8374], ["N", 0.4388, 0.9222, 0.9067], ["N", 0.4457, 0.7385, 0.7862], ["N", 0.0983, 0.9553, 0.8421], ["N", 0.9632, 0.2879, 0.943], ["Si", 0.9855, 0.5527, 0.8746], ["N", 0.4534, 0.5099, 0.9079], ["N", 0.6167, 0.5614, 0.5657], ["N", 0.7515, 0.6811, 0.7098], ["Si", 0.9178, 0.3131, 0.7375], ["Si", 0.7879, 0.604, 0.6682], ["Si", 0.212, 0.4302, 0.6246], ["N", 0.6459, 0.3804, 0.8574], ["Si", 0.4891, 0.6552, 0.7464], ["N", 0.6953, 0.4939, 0.6564], ["N", 0.57, 0.3401, 0.7785], ["Si", 0.444, 0.3965, 0.6503], ["Si", 0.4447, 0.8634, 0.5141], ["N", 0.1736, 0.636, 0.5405], ["Si", 0.7271, 0.487, 0.8833], ["N", 0.8787, 0.8549, 0.9789], ["Si", 0.7483, 0.8344, 0.6307], ["Si", 0.8255, 0.8632, 0.792], ["N", 0.1626, 0.1621, 0.9808], ["Si", 0.3043, 0.6854, 0.543], ["N", 0.1141, 0.9866, 0.7631], ["N", 0.1349, 0.7787, 0.6343], ["Si", 0.3544, 0.4392, 0.9344], ["Si", 0.9254, 0.4386, 0.6256], ["N", 0.2462, 0.5622, 0.8533], ["O", 0.3438, 0.1543, 0.9119], ["N", 0.1464, 0.1806, 0.5465], ["N", 0.9415, 0.5487, 0.5189], ["Si", 0.3756, 0.8242, 0.6974], ["N", 0.7727, 0.1911, 0.8154], ["Si", 0.3932, 0.5713, 0.8628], ["Si", 0.9748, 0.0262, 0.7551], ["N", 0.5171, 0.7651, 0.7088], ["N", 0.3112, 0.0002, 0.9589], ["O", 0.666, 0.1845, 0.6563], ["Si", 0.5371, 0.1969, 0.6739], ["Si", 0.482, 0.4949, 0.5707], ["N", 0.6121, 0.5874, 0.4798], ["N", 0.2002, 0.7714, 0.8028], ["N", 0.7227, 0.8916, 0.6778], ["N", 0.9634, 0.0591, 0.5025], ["Si", 0.1885, 0.4694, 0.8906], ["Si", 0.094, 0.5645, 0.5108], ["N", 0.0546, 0.4224, 0.8808], ["N", 0.0276, 0.592, 0.8229], ["N", 0.5336, 0.3531, 0.6922], ["Si", 0.8006, 0.0044, 0.6986], ["N", 0.8362, 0.295, 0.8843], ["N", 0.3341, 0.7781, 0.5029], ["N", 0.332, 0.9074, 0.654], ["O", 0.2356, 0.3792, 0.5789], ["Si", 0.8207, 0.321, 0.935], ["O", 0.7039, 0.4731, 0.7357], ["N", 0.8166, 0.7624, 0.8318], ["N", 0.7915, 0.7189, 0.5359], ["N", 0.5735, 0.1177, 0.5596], ["O", 0.862, 0.5048, 0.5875], ["Si", 0.1761, 0.6253, 0.8125], ["Si", 0.3219, 0.0554, 0.659], ["N", 0.1168, 0.5758, 0.4611], ["N", 0.6126, 0.6345, 0.7743], ["N", 0.3264, 0.8917, 0.7424], ["Si", 0.042, 0.4697, 0.6853], ["O", 0.5075, 0.2794, 0.6233], ["O", 0.1917, 0.9477, 0.5845], ["N", 0.9154, 0.5353, 0.6663], ["N", 0.2933, 0.7061, 0.692], ["Si", 0.4205, 0.3208, 0.5066], ["N", 0.0681, 0.4199, 0.6347], ["O", 0.9593, 0.9122, 0.9059], ["Si", 0.688, 0.0289, 0.5688], ["Si", 0.6654, 0.8018, 0.714], ["O", 0.9689, 0.6916, 0.5868], ["N", 0.2348, 0.186, 0.8384], ["N", 0.7298, 0.6879, 0.6288], ["O", 0.5675, 0.6576, 0.9608], ["O", 0.4013, 0.5558, 0.7324], ["Si", 0.1966, 0.6558, 0.6571], ["O", 0.2331, 0.5712, 0.621], ["Si", 0.6921, 0.8222, 0.5452], ["N", 0.4921, 0.5093, 0.6223], ["O", 0.3668, 0.779, 0.9685], ["O", 0.4029, 0.3591, 0.97], ["N", 0.189, 0.823, 0.9164], ["Si", 0.9231, 0.69, 0.8062], ["N", 0.5379, 0.123, 0.9549], ["Si", 0.8793, 0.6196, 0.5588], ["Si", 0.7819, 0.1052, 0.7741], ["N", 0.562, 0.7805, 0.5284], ["N", 0.7998, 0.1055, 0.585], ["N", 0.2301, 0.5369, 0.9364], ["N", 0.7609, 0.4536, 0.9341], ["N", 0.28, 0.335, 0.5001], ["Si", 0.2635, 0.591, 0.7243], ["N", 0.7223, 0.0742, 0.7317], ["Si", 0.9005, 0.0388, 0.6167], ["N", 0.7946, 0.3056, 0.7054], ["O", 0.7345, 0.2308, 0.9571], ["N", 0.8561, 0.5901, 0.7771], ["Si", 0.4774, 0.066, 0.5236], ["Si", 0.432, 0.0491, 0.9321], ["N", 0.0291, 0.6536, 0.9036], ["N", 0.9199, 0.3872, 0.4629], ["Si", 0.9172, 0.2273, 0.8108], ["Si", 0.4651, 0.8399, 0.8642], ["Si", 0.681, 0.4008, 0.6963], ["Si", 0.0052, 0.7931, 0.6146], ["Si", 0.0933, 0.9214, 0.8934], ["O", 0.2173, 0.571, 0.7702], ["O", 0.7585, 0.0148, 0.9413], ["N", 0.0082, 0.196, 0.8501], ["N", 0.6771, 0.8952, 0.5915], ["Si", 0.9013, 0.4879, 0.8084], ["N", 0.4376, 0.704, 0.8819], ["O", 0.4686, 0.3801, 0.4661], ["Si", 0.255, 0.8524, 0.613], ["Si", 0.4868, 0.2948, 0.7432], ["O", 0.4589, 0.5, 0.8283], ["Si", 0.8138, 0.2534, 0.5801], ["O", 0.323, 0.0853, 0.7782], ["O", 0.3788, 0.8963, 0.8308], ["Si", 0.5361, 0.6284, 0.913], ["N", 0.03, 0.3686, 0.7183], ["O", 0.2439, 0.1194, 0.6244], ["N", 0.2799, 0.3588, 0.8993], ["Si", 0.9814, 0.2943, 0.8898], ["Si", 0.1358, 0.6839, 0.9337], ["N", 0.1365, 0.0615, 0.9027], ["O", 0.4499, 0.101, 0.6555], ["Si", 0.3263, 0.2474, 0.8723], ["N", 0.4979, 0.9736, 0.4841], ["Si", 0.5571, 0.6342, 0.5247], ["Si", 0.8003, 0.2219, 0.6637], ["Si", 0.1599, 0.0842, 0.5881], ["O", 0.6589, 0.1527, 0.8859], ["Si", 0.5612, 0.2588, 0.5773], ["Si", 0.218, 0.1041, 0.9404], ["O", 0.4103, 0.9651, 0.5486], ["Si", 0.3358, 0.2083, 0.7998], ["N", 0.4175, 0.588, 0.5384], ["N", 0.9105, 0.3599, 0.7899], ["O", 0.9254, 0.9574, 0.7165], ["O", 0.6898, 0.306, 0.5707], ["Si", 0.6315, 0.5675, 0.6172], ["Si", 0.8532, 0.9693, 0.501], ["Si", 0.3357, 0.8277, 0.79], ["N", 0.601, 0.8222, 0.8441], ["N", 0.8704, 0.9976, 0.7926], ["N", 0.853, 0.5167, 0.8568], ["N", 0.6956, 0.8412, 0.7655], ["N", 0.6615, 0.6204, 0.8855], ["Si", 0.7134, 0.7514, 0.868], ["O", 0.8811, 0.8954, 0.462], ["O", 0.5078, 0.17, 0.7218], ["Si", 0.9442, 0.396, 0.5125], ["N", 0.0141, 0.0838, 0.59], ["Si", 0.0944, 0.8751, 0.7985], ["Si", 0.7342, 0.5966, 0.7509], ["O", 0.3521, 0.2915, 0.7605], ["O", 0.0855, 0.4041, 0.522], ["Si", 0.7195, 0.2523, 0.8577]]}, "definitions": "The barrier for holes is the channel's valence edge less the insulator's, and that for electrons is the insulator's conduction edge less the channel's. By our own rule, the glass's valence edge passes over one filled level for every 20 anions, which in oxides usually puts it 0.2 to 0.7 eV under the highest, and with nitrogen can put it further. Its conduction edge passes over up to as many empty levels that are spread over fewer than ten atoms.", "run_times": ["r²SCAN and HSE06 on the channel's crystal in our DFT code (8 atoms): 322 s on 16 vCPUs (Intel Xeon).", "melt, quench and vibrations of the glass with PET-MAD, 6 runs (129 atoms): 2,822 to 3,154 s each on 4 vCPUs (AMD EPYC).", "r²SCAN relaxation of the glass in our DFT code, 5 runs (129 atoms): 83 to 142 s each on 16 vCPUs (AMD EPYC, Intel Xeon).", "levels of the glass in our DFT code, once with HSE06 and twice with dielectric-dependent PBE0, 5 runs (129 atoms): 141 to 441 s each on 16 vCPUs (AMD EPYC, Intel Xeon).", "r²SCAN relaxation of the glass in our DFT code, with no result: 363 s on 16 vCPUs (Intel Xeon).", "melt and quench of the insulator on the channel with PET-MAD, 10 runs (278 atoms): 518 to 1,858 s each on 16 vCPUs (AMD EPYC, Intel Xeon).", "r²SCAN relaxation of the stack in our DFT code, 10 runs (278 atoms): 185 to 518 s each on 16 vCPUs (AMD EPYC, Intel Xeon)."]}